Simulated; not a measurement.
{"formula": "Zr2InN", "space_group": "Cmcm", "property": "electric field gradients and quadrupole couplings", "method": {"name": "r²SCAN", "program": "dft", "known_error": "In our tests on 74 crystals, 83 quadrupole couplings of various elements lay typically 10% from the measured ones, and within 25% four times in five, though small ones can be far off."}, "notes": ["The gradients are for atoms at rest. Vzz is the tensor's principal value of largest size. A coupling is the size of eQVzz/h, for the isotope's tabulated quadrupole moment Q (Stone, IAEA, INDC(NDS)-0833, 2021). A site's number counts its element's sites in the structure's order.", "Spin–orbit coupling is left out, which can move the gradients at and beside In. In our tests it moved some heavy elements' by next to nothing, and Bi's in Bi₂Se₃ by over half."], "caution": "Some of these results are doubtful; see the notes after them.", "values": {"sites": {"Zr1": {"Vzz_1e21_V_per_m2": -7.46, "asymmetry": 0.81, "isotope": "91Zr", "quadrupole_coupling_size_MHz": 31.8, "highest_NQR_line_MHz": 8.67}, "Zr2": {"Vzz_1e21_V_per_m2": 1.86, "asymmetry": 0.78, "isotope": "91Zr", "quadrupole_coupling_size_MHz": 7.91, "highest_NQR_line_MHz": 2.17}, "In": {"Vzz_1e21_V_per_m2": 9.56, "asymmetry": 0.39, "Vzz_axis": "along a", "isotope": "115In", "quadrupole_coupling_size_MHz": 178, "highest_NQR_line_MHz": 29.4}, "N": {"Vzz_1e21_V_per_m2": -0.34, "asymmetry": 0.67, "isotope": "14N", "quadrupole_coupling_size_MHz": 0.167, "highest_NQR_line_MHz": 0.154}}}, "structure": {"cell": {"a": 3.26, "b": 18.233, "c": 4.639}, "sites": [["Zr", "4c", 0, 0.1165, 0.25], ["Zr", "4c", 0, 0.2877, 0.25], ["In", "4c", 0, 0.4537, 0.25], ["N", "4c", 0, 0.7032, 0.25]], "relaxed_in": "r²SCAN", "starting_structure": "a calculated one from the Alexandria database"}, "ground_state": {"method": "r²SCAN", "program": "dft", "energy_above_hull_meV_per_atom": 79, "magnetic_order": "none"}, "notes_on_the_results": {"notes": ["By Löwdin's projections, In's p orbital along the axis of Vzz holds 0.72 electrons, and the two across it 0.83 each on average. These counts move charge from anions to cations, so they compare only between sites with like neighbours, and to about 0.03 electron. In our tests an imbalance of under 0.2 electron followed the gradient poorly.", "At Zr1, Zr2 and N, a coarser mesh of k-points may change the gradient by up to a quarter, or by 0.04 × 10²¹ V/m² where it is small.", "Where the asymmetry is near 1, Vzz's sign and axis say little.", "The remaining notes are on the crystal's structure and ground state.", "The crystal lies 79 meV per atom above another structure of this formula, one from the Materials Project in space group P6_3/mmc."]}, "run_times": {"this_property": ["r²SCAN single point with electric field gradients, 2 runs (8 atoms): 11 s (1,440 k-points) and 19 s (3,000 k-points) on 16 vCPUs (AMD EPYC).", "r²SCAN single point (8 atoms, 640 k-points): 27 s on 4 vCPUs (AMD EPYC).", "Together these used 9.8 vCPU-minutes."]}}